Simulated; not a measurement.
{"formula": "CaCo3Si2", "space_group": "P6/mmm", "property": "electric field gradients and quadrupole couplings", "method": {"name": "r²SCAN", "program": "dft", "known_error": "In our tests on 74 crystals, none a known magnet or with a U, 83 quadrupole couplings lay typically 10% from the measured ones, but small ones can be far off, and in four salts with nearly degenerate d orbitals Fe's Mössbauer splittings were mostly 1.6 to 3 times too large."}, "notes": ["The gradients are for atoms at rest. Vzz is the tensor's principal value of largest size. A coupling is the size of eQVzz/h, for the isotope's tabulated quadrupole moment Q (Stone, IAEA, INDC(NDS)-0833, 2021).", "The remaining notes are on the crystal's structure and ground state.", "r²SCAN puts the magnetic metals Cr, Fe and Co too low in energy beside many of their compounds, so one that has been made can seem unstable, most of all where that element is among its competing phases.", "r²SCAN can give a metal moments that are too large, or that the real one lacks, and can choose the wrong order."], "caution": "Some of these results are doubtful; see the notes after them.", "values": {"sites": {"Ca": {"Vzz_1e21_V_per_m2": 1.42, "asymmetry": 0.11, "isotope": "43Ca", "quadrupole_coupling_size_MHz": 1.4, "highest_NQR_line_MHz": 0.3}, "Co": {"Vzz_1e21_V_per_m2": 5.27, "asymmetry": 0.19, "Vzz_axis": "at right angles to c", "isotope": "59Co", "quadrupole_coupling_size_MHz": 53.6, "highest_NQR_line_MHz": 11.4}, "Si": {"Vzz_1e21_V_per_m2": -4.08, "asymmetry": 0.02}}}, "structure": {"cell": {"a": 5.172, "c": 3.512}, "sites": [["Ca", "1a", 0, 0, 0], ["Co", "3g", 0.5, 0, 0.5], ["Si", "2c", "1/3", "2/3", 0]], "relaxed_in": "r²SCAN", "starting_structure": "a calculated one from the Alexandria database"}, "ground_state": {"method": "r²SCAN", "program": "dft", "energy_above_hull_meV_per_atom": 86, "magnetic_order": "antiferromagnetic"}, "notes_on_the_results": {"notes": ["By Löwdin's projections, Co's d orbitals hold 7.99 electrons, and dxy + dx²−y² − (dxz + dyz)/2 − dz² is +0.37, with z along the axis of Vzz. These counts move charge from anions to cations, so they compare only between sites with like neighbours, and to about 0.03 electron. A positive imbalance makes Vzz more positive, but uneven p orbitals, which aren't counted, often outweigh it.", "At Ca and Si, a coarser mesh of k-points may change the gradient by up to a quarter, or by 0.04 × 10²¹ V/m² where it is small.", "The gradients are those of the magnetic state, whose order, uneven filling of the orbitals or slight distortion can give a site a gradient or an asymmetry that the structure's symmetry forbids. Where it makes a site's atoms differ, the largest is given. Vzz runs from −3.24 to +5.27 at Co. An NQR line leaves out the hyperfine field of that order, which would split it.", "The remaining notes are on the crystal's structure and ground state.", "In its magnetic order, a distortion strains the crystal by up to 0.9%, which is averaged out in the structure that is given."]}, "run_times": {"this_property": ["r²SCAN single point with electric field gradients, 2 runs (12 atoms, spin-polarised): 31 s (600 k-points) and 62 s (1,200 k-points) on 16 vCPUs (AMD EPYC).", "r²SCAN single point (12 atoms, 700 k-points, spin-polarised): 41 s on 16 vCPUs (AMD EPYC).", "Together these used 36 vCPU-minutes."]}}